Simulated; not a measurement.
{"material": "amorphous SiO₂/largely crystalline HfO₂ with an oxide layer of 50% Ag and 50% Dy", "family": "dipole layers between amorphous silica and largely crystalline hafnia", "design": {"dopant": "Ag", "codopant": "Dy", "share": 50}, "added_cations_1e14_per_cm2": {"Ag": 3.63, "Dy": 3.63}, "method": "Learned potentials made this structure. NEP89 quenched the two films, and PET-MAD relaxed them, and then, with every mass set to 25 u, melted the middle of the stack at 5000 K, held it at 3200 K for 4.5 ps, cooled it to 1400 K in 9 ps and then to 100 K, and relaxed it. r²SCAN in our DFT code at 500 eV (PAW, Γ point, dipole correction) then relaxed it for up to 12 steps, towards 0.12 eV/Å. Atoms tagged 0 stayed where the potentials put them, and those tagged 2 moved as one body. The undoped stacks' and crystalline oxides' values were calculated beforehand in our DFT code, with the same PAW files. A threshold shift is the vacuum step of a blank, which is the same stack with a layer of HfO₂, less this stack's. The learned potential is poor for open 4f shells, so it melted Y in place of Dy, and only the DFT relaxation tells the two apart. There Dy is trivalent, with its 4f electrons held in the core, so their levels are left out of the gap.", "check_against_measurements": "This method missed its check: for six elements, differences between mean shifts were 0.32 V off, where 0.25 was allowed and predicting no change gives 0.44. That supports a large change's direction, and not its size. The other quantities are unchecked. No measured shift was compared for Ag. Measured with Dy alone, in other stacks: about −0.25 V from a 1 nm cap, of which an unknown share reached the interface (Van Elshocht et al., Journal of Vacuum Science and Technology B 27, 209, 2009).", "limits": "There is no silicon channel, gate metal or fixed charge, and the layer was put at the interface by hand. The potentials have no explicit long-range electrostatics. PET-MAD's energies favour large dipoles more than r²SCAN's do, so it probably exaggerates differences between layers. The slab's free faces can set its gap. The melt's height is fixed by an assumed volume for each oxide, which the added thickness mostly repeats.", "note": "This is one small glass. Its step scatters from glass to glass by 0.6 to 1.2 V, depending on the layer, so only the mean of many is a prediction. A state's shares are as our DFT code divides it among the atoms, and another division would give other shares.", "caution": "Some of these results are doubtful; see the notes after them.", "zero_of_the_shifts": "The blank only adds HfO₂ to HfO₂, which should shift nothing, yet its vacuum step lies 0.26 ± 0.05 V from that of the stack with no layer, for an unknown cause. So the zero of these shifts is unsure by about that much, and those from the blank were mostly more negative than the measured ones.", "threshold_shift_of_all_cells_V": {"mean": -0.834, "standard_error": 0.084, "cells": 120, "mean_from_the_stack_with_no_layer": -0.566}, "r2SCAN": {"vacuum_step_hafnia_less_silica_eV": -0.057, "slab_gap_eV": 1.995, "highest_filled_state_shares": {"O": 0.35, "Si": 0.0, "Hf": 0.03, "Dy": 0.0, "Ag": 0.61}, "lowest_empty_state_shares": {"O": 0.39, "Si": 0.04, "Hf": 0.01, "Dy": 0.01, "Ag": 0.55}, "threshold_shift_V": -1.734, "largest_force_left_eV_per_angstrom": 0.071, "dopants": {"Ag": {"effective_coordination_number": 3.32, "oxygen_bond_angstrom": 2.275, "share_of_its_oxygens_on_Si": 0.67, "share_of_its_oxygens_on_Hf": 0.42}, "Dy": {"effective_coordination_number": 5.09, "oxygen_bond_angstrom": 2.233, "share_of_its_oxygens_on_Si": 0.31, "share_of_its_oxygens_on_Hf": 0.75}}, "Si_O_Si_bridges": 44, "oxygens_on_one_Si": 8, "O_O_bonds": 0}, "structure_from_the_learned_potentials": {"cell_angstrom": [10.5, 10.5, 29.0], "elements": "O O Si O Si O Si O O O O Si O Si O O Si O O O O O O Si O O O O Si O O O Si Si Si O O Si O O Si O Si O O Si Si O O Si O Si Si O Si Si O O O O O O O O O O O Si O O Si Si Hf O O Hf O Hf Hf O O O O O O Hf O Hf O O O O O Hf Hf O Hf Hf O O Hf Hf O O Hf Hf Hf O O Hf O Hf O O O O O O Hf Hf O O O Hf O Hf O O O O O O O O O O O O Hf O O O Hf Hf O O Dy Ag O O Dy O O Ag O O Dy Ag Ag Dy", "tags": "1110001100010010101011111100111101111010010011000101000010111001101101012222221122122222112122221221112112112121112222121212112111211111211211211111111111111111", "positions_angstrom": [[7.749, 2.896, 10.473], [3.203, 5.537, 9.923], [0.442, 5.376, 12.07], [10.055, 2.446, 9.056], [4.059, 4.326, 6.106], [10.076, 6.903, 7.897], [2.462, 6.777, 10.603], [8.24, 0.306, 13.055], [9.13, 8.247, 6.019], [6.52, 6.773, 7.86], [8.006, 0.011, 5.951], [4.77, 8.135, 11.319], [5.602, 4.932, 6.04], [1.937, 6.441, 5.798], [1.149, 7.286, 9.83], [5.473, 0.71, 6.688], [6.255, 5.756, 11.985], [7.048, 4.171, 8.092], [7.444, 6.83, 12.285], [9.766, 10.467, 7.804], [8.887, 0.371, 10.272], [5.873, 8.397, 10.201], [4.392, 0.627, 10.319], [3.184, 1.387, 9.599], [3.192, 3.005, 9.817], [0.42, 5.057, 13.623], [3.003, 5.303, 5.26], [2.064, 6.485, 7.423], [9.143, 10.391, 11.793], [4.91, 6.656, 12.0], [1.173, 4.346, 8.704], [3.422, 8.036, 10.468], [3.913, 1.186, 6.532], [8.627, 7.392, 11.296], [7.584, 4.243, 9.637], [2.694, 8.324, 14.46], [1.908, 6.203, 12.043], [9.46, 9.825, 6.314], [6.568, 5.206, 10.492], [7.665, 1.368, 8.145], [1.809, 9.397, 6.055], [8.153, 7.582, 9.753], [6.841, 5.403, 7.037], [6.835, 9.361, 8.064], [9.224, 8.788, 11.808], [10.411, 3.906, 9.601], [6.793, 7.977, 8.919], [0.389, 10.054, 5.53], [3.007, 0.001, 5.822], [2.989, 9.288, 13.228], [3.948, 2.685, 5.813], [2.774, 4.322, 8.967], [1.074, 7.456, 8.258], [0.328, 6.162, 5.493], [9.141, 1.09, 8.82], [9.542, 6.713, 6.371], [1.812, 9.09, 12.072], [3.537, 4.511, 7.586], [2.62, 0.454, 13.235], [3.675, 3.246, 13.987], [9.1, 4.831, 9.459], [3.166, 1.264, 7.978], [1.465, 8.93, 7.618], [5.884, 3.192, 15.326], [1.867, 0.836, 10.449], [2.218, 7.992, 5.293], [0.065, 0.557, 12.313], [5.006, 4.132, 14.366], [8.254, 5.712, 6.257], [0.438, 4.034, 11.155], [6.946, 0.243, 7.194], [1.573, 0.196, 11.899], [9.878, 9.009, 23.303], [2.874, 2.512, 21.734], [8.123, 4.916, 23.73], [8.126, 1.102, 22.215], [9.872, 2.514, 21.731], [4.625, 1.102, 22.218], [7.429, 2.714, 16.521], [7.96, 0.486, 16.233], [2.874, 7.76, 21.718], [1.126, 10.154, 23.735], [8.18, 1.309, 20.088], [8.129, 10.158, 23.736], [9.876, 5.232, 21.915], [6.376, 9.011, 23.307], [6.374, 10.487, 21.926], [1.127, 6.348, 22.198], [6.361, 1.586, 17.972], [4.485, 3.841, 19.723], [4.622, 10.157, 23.74], [10.487, 9.591, 15.559], [9.881, 7.76, 21.715], [2.876, 3.765, 23.316], [6.375, 3.768, 23.311], [8.124, 2.472, 23.687], [1.218, 5.431, 17.681], [9.874, 3.766, 23.313], [9.877, 10.486, 21.919], [6.58, 6.749, 17.948], [2.824, 2.726, 19.58], [1.587, 8.859, 16.372], [4.627, 2.47, 23.691], [4.683, 6.575, 20.165], [8.144, 0.248, 18.308], [1.126, 1.101, 22.213], [10.03, 7.727, 19.537], [1.114, 6.551, 20.131], [1.126, 7.712, 23.674], [6.177, 2.866, 19.618], [1.126, 4.91, 23.731], [8.016, 5.408, 18.306], [1.627, 4.205, 16.099], [6.58, 9.604, 18.716], [6.376, 5.233, 21.91], [8.129, 7.718, 23.669], [6.371, 2.513, 21.731], [2.878, 5.23, 21.917], [2.92, 7.448, 19.572], [8.126, 6.351, 22.196], [2.972, 5.988, 18.222], [4.627, 4.914, 23.732], [4.569, 1.306, 20.045], [2.875, 9.009, 23.306], [1.107, 1.504, 20.103], [9.353, 0.579, 14.824], [1.121, 2.467, 23.688], [4.245, 8.786, 18.995], [0.499, 1.77, 15.088], [3.211, 2.073, 17.757], [6.378, 7.763, 21.717], [1.441, 8.406, 18.368], [6.542, 4.021, 17.923], [1.04, 3.832, 18.985], [8.675, 4.43, 16.603], [9.888, 6.304, 18.094], [4.629, 7.717, 23.669], [8.142, 6.873, 19.996], [6.151, 7.833, 19.515], [2.876, 10.485, 21.922], [2.984, 10.324, 16.369], [9.462, 9.41, 18.785], [4.626, 6.349, 22.196], [9.898, 2.646, 19.615], [4.454, 5.522, 14.96], [4.485, 9.136, 12.575], [10.144, 3.777, 15.159], [4.439, 1.936, 12.335], [1.347, 6.837, 16.108], [8.29, 3.993, 19.753], [4.561, 0.212, 18.113], [9.799, 6.332, 11.543], [5.989, 4.548, 13.046], [4.802, 5.298, 17.253], [8.48, 2.502, 14.711], [9.204, 2.061, 17.824], [2.398, 5.962, 14.499], [7.241, 2.45, 12.746], [6.155, 1.63, 10.259], [2.569, 1.973, 15.66]]}, "structure_after_r2SCAN": {"cell_angstrom": [10.5, 10.5, 29.0], "elements": "O O Si O Si O Si O O O O Si O Si O O Si O O O O O O Si O O O O Si O O O Si Si Si O O Si O O Si O Si O O Si Si O O Si O Si Si O Si Si O O O O O O O O O O O Si O O Si Si Hf O O Hf O Hf Hf O O O O O O Hf O Hf O O O O O Hf Hf O Hf Hf O O Hf Hf O O Hf Hf Hf O O Hf O Hf O O O O O O Hf Hf O O O Hf O Hf O O O O O O O O O O O O Hf O O O Hf Hf O O Dy Ag O O Dy O O Ag O O Dy Ag Ag Dy", "tags": "1110001100010010101011111100111101111010010011000101000010111001101101012222221122122222112122221221112112112121112222121212112111211111211211211111111111111111", "positions_angstrom": [[7.729, 2.935, 10.476], [3.211, 5.582, 9.91], [0.438, 5.469, 12.081], [10.055, 2.446, 9.056], [4.059, 4.326, 6.106], [10.076, 6.903, 7.897], [2.472, 6.826, 10.597], [8.268, 0.549, 13.062], [9.13, 8.247, 6.019], [6.52, 6.773, 7.86], [8.006, 0.011, 5.951], [4.746, 8.23, 11.273], [5.602, 4.932, 6.04], [1.937, 6.441, 5.798], [1.144, 7.3, 9.825], [5.473, 0.71, 6.688], [6.238, 5.868, 11.942], [7.048, 4.171, 8.092], [7.425, 6.923, 12.271], [9.766, 10.467, 7.804], [8.872, 0.406, 10.278], [5.857, 8.428, 10.159], [4.402, 0.644, 10.307], [3.207, 1.41, 9.589], [3.243, 3.03, 9.818], [0.408, 5.238, 13.646], [3.003, 5.303, 5.26], [2.064, 6.485, 7.423], [9.144, 10.511, 11.828], [4.883, 6.747, 11.936], [1.187, 4.335, 8.73], [3.391, 8.114, 10.432], [3.913, 1.186, 6.532], [8.625, 7.495, 11.316], [7.583, 4.279, 9.636], [2.817, 8.66, 14.503], [1.913, 6.279, 12.034], [9.46, 9.825, 6.314], [6.582, 5.277, 10.468], [7.665, 1.368, 8.145], [1.809, 9.397, 6.055], [8.163, 7.644, 9.76], [6.841, 5.403, 7.037], [6.835, 9.361, 8.064], [9.157, 8.902, 11.874], [10.411, 3.91, 9.622], [6.793, 7.977, 8.919], [0.389, 10.054, 5.53], [3.007, 0.001, 5.822], [3.067, 9.506, 13.189], [3.948, 2.685, 5.813], [2.787, 4.344, 8.981], [1.074, 7.456, 8.258], [0.328, 6.162, 5.493], [9.141, 1.09, 8.82], [9.542, 6.713, 6.371], [1.847, 9.202, 12.095], [3.537, 4.511, 7.586], [2.694, 0.66, 13.075], [3.573, 3.577, 13.913], [9.104, 4.84, 9.448], [3.166, 1.264, 7.978], [1.465, 8.93, 7.618], [5.728, 3.472, 15.337], [1.856, 0.877, 10.364], [2.218, 7.992, 5.293], [0.091, 0.669, 12.262], [4.921, 4.412, 14.32], [8.254, 5.712, 6.257], [0.42, 4.108, 11.18], [6.946, 0.243, 7.194], [1.588, 0.295, 11.842], [9.86, 9.673, 23.262], [2.856, 3.176, 21.694], [8.105, 5.58, 23.689], [8.108, 1.765, 22.174], [9.854, 3.178, 21.691], [4.607, 1.765, 22.177], [7.364, 3.273, 16.503], [7.98, 0.969, 16.256], [2.856, 8.423, 21.677], [1.108, 10.817, 23.694], [8.192, 1.954, 20.045], [8.111, 10.822, 23.695], [9.858, 5.896, 21.874], [6.358, 9.674, 23.266], [6.356, 11.15, 21.885], [1.109, 7.011, 22.157], [6.37, 2.174, 17.968], [4.429, 4.465, 19.673], [4.604, 10.821, 23.7], [10.501, 10.028, 15.473], [9.863, 8.424, 21.674], [2.858, 4.429, 23.275], [6.357, 4.432, 23.27], [8.105, 3.136, 23.646], [1.224, 6.088, 17.699], [9.856, 4.43, 23.273], [9.859, 11.15, 21.879], [6.542, 7.386, 17.896], [2.788, 3.326, 19.541], [1.609, 9.328, 16.279], [4.609, 3.134, 23.65], [4.663, 7.206, 20.118], [8.15, 0.848, 18.315], [1.108, 1.764, 22.173], [9.989, 8.322, 19.498], [1.102, 7.174, 20.07], [1.107, 8.375, 23.633], [6.11, 3.488, 19.587], [1.108, 5.574, 23.691], [7.961, 6.021, 18.219], [1.65, 4.735, 16.145], [6.591, 10.208, 18.689], [6.358, 5.897, 21.869], [8.11, 8.381, 23.628], [6.353, 3.176, 21.69], [2.859, 5.894, 21.877], [2.92, 8.089, 19.541], [8.108, 7.014, 22.155], [2.994, 6.66, 18.15], [4.609, 5.578, 23.691], [4.564, 1.94, 19.996], [2.857, 9.672, 23.265], [1.074, 2.137, 20.065], [9.334, 1.021, 14.841], [1.103, 3.131, 23.647], [4.233, 9.446, 19.017], [0.477, 2.203, 15.131], [3.178, 2.601, 17.744], [6.36, 8.427, 21.676], [1.411, 8.933, 18.257], [6.479, 4.612, 17.882], [1.03, 4.454, 18.948], [8.506, 5.047, 16.484], [9.845, 6.887, 18.051], [4.611, 8.38, 23.628], [8.106, 7.502, 19.946], [6.144, 8.452, 19.489], [2.857, 11.148, 21.881], [2.991, 10.827, 16.311], [9.496, 10.045, 18.799], [4.608, 7.013, 22.156], [9.87, 3.298, 19.575], [4.435, 5.849, 14.838], [4.534, 9.261, 12.504], [10.127, 4.201, 15.348], [4.425, 2.23, 12.314], [1.256, 7.314, 16.015], [8.284, 4.646, 19.683], [4.575, 0.81, 18.061], [9.799, 6.43, 11.537], [5.961, 4.684, 13.016], [4.797, 5.973, 17.104], [8.462, 2.965, 14.707], [9.196, 2.719, 17.741], [2.337, 6.265, 14.522], [7.28, 2.688, 12.756], [6.153, 1.647, 10.331], [2.544, 2.434, 15.687]]}, "notes_on_the_results": {"known_limit": "Where our DFT code holds a lanthanide's 4f shell in the core, it uses pslibrary's PAW files with an added f projector. That projector was set by agreement with VASP, so a repeat in VASP isn't wholly independent. "}, "run_times": ["melt and quench of 2 cells with the learned potential PET-MAD, 64 runs (160 atoms): 2,062 to 4,887 s each on 4 vCPUs (AMD EPYC, Intel Xeon).", "r²SCAN relaxation in our DFT code, 120 runs (160 atoms): 135 to 909 s each on 16 vCPUs (AMD EPYC, Intel Xeon).", "HSE06 single point in our DFT code, 3 runs (160 atoms): 547 to 818 s each on 16 vCPUs (AMD EPYC)."]}